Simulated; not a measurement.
{"formula": "BaCoSbO5", "space_group": "C2/c", "property": "phonon spectrum", "method": {"name": "harmonic phonons by finite displacements in r²SCAN+U", "program": "Our DFT code for the forces and phonopy 4.13 for the interpolation, with our own scripts for the force constants and sums", "known_error": "In our tests of r²SCAN, 11 of 136 crystals with a measured structure had an imaginary mode, and in 7 crystals whose lowest mode was at 20i to 73i cm⁻¹, VASP's lay within 9 cm⁻¹ of it."}, "notes": ["The force constants are from frozen waves at 6 distinct wavevectors, on a superlattice that is at least 11 Å across.", "The LO–TO splitting is from Born charges and ε∞ found by perturbation theory in our DFT code with PBEsol+U, on the crystal as relaxed in PBEsol+U, with a U of 3.32 eV on Co, so the longitudinal modes and the highest frequency are less sure than the rest.", "The optical frequencies at Γ are without the shift of the longitudinal modes.", "The zone's boundary is listed only where a wave doubles the cell.", "A negative frequency is an imaginary one.", "Wavevectors q are in the reciprocal axes of the conventional cell. After ≡ comes the shortest equivalent one.", "The values leave out spin–orbit coupling.", "The remaining notes are on the crystal's structure and ground state.", "In our tests on oxides, the gap in r²SCAN with a U missed measured ones by 0.5 eV on average, and was about as often too wide as too narrow.", "r²SCAN+U can choose the wrong magnetic order, or give one to a crystal that really has none."], "caution": "Some of these results are doubtful; see the notes after them.", "values": {"has_imaginary_modes": true, "most_imaginary_frequency_cm-1": -15, "most_imaginary_at": "Γ", "highest_frequency_cm-1": 801, "optical_frequencies_at_gamma_cm-1": [-15, 58, 75, 115, 119, 127, 137, 150, 188, 191, 194, 209, 219, 233, 250, 254, 255, 260, 261, 288, 300, 306, 313, 349, 352, 352, 352, 379, 396, 403, 415, 423, 432, 450, 470, 482, 521, 550, 576, 587, 612, 696, 701, 754, 793], "highest_longitudinal_frequency_at_gamma_cm-1": 797, "frequencies_at_zone_boundary_cm-1": {"q = (1/2, 1/2, 1/2)": [22, 61, 79, 88, 100, 106, 113, 119, 131, 142, 172, 174, 184, 198, 202, 208, 224, 233, 236, 258, 258, 279, 297, 308, 324, 325, 327, 340, 349, 363, 376, 384, 419, 432, 441, 448, 470, 490, 493, 554, 560, 591, 616, 635, 684, 690, 786, 791], "q = (1/2, 1/2, 0)": [32, 51, 64, 92, 100, 104, 104, 125, 131, 132, 148, 172, 178, 188, 202, 214, 226, 238, 253, 263, 264, 275, 296, 303, 307, 325, 329, 350, 360, 366, 380, 394, 418, 419, 443, 452, 463, 499, 503, 540, 567, 584, 607, 653, 702, 704, 754, 793], "q = (1, 0, 0) ≡ (0, 1, 0)": [37, 39, 68, 99, 100, 103, 114, 115, 129, 144, 146, 172, 187, 194, 211, 216, 217, 235, 246, 258, 270, 272, 278, 294, 324, 333, 335, 352, 362, 366, 377, 382, 390, 445, 446, 474, 475, 492, 522, 526, 560, 593, 605, 670, 697, 709, 754, 789], "q = (0, 0, 1/2)": [46, 46, 74, 74, 91, 91, 113, 113, 141, 141, 171, 171, 198, 198, 206, 206, 230, 230, 247, 247, 273, 273, 296, 296, 337, 337, 347, 347, 361, 361, 380, 380, 403, 403, 428, 428, 476, 476, 493, 493, 570, 570, 635, 635, 694, 694, 798, 798], "q = (1, 0, 1/2) ≡ (0, 1, 1/2)": [57, 57, 92, 92, 98, 98, 123, 123, 139, 139, 164, 164, 176, 176, 208, 208, 238, 238, 246, 246, 274, 274, 306, 306, 323, 323, 341, 341, 362, 362, 374, 374, 409, 409, 450, 450, 485, 485, 544, 544, 589, 589, 617, 617, 684, 684, 787, 787]}, "dispersion_cm-1": {"(ζ, 0, 0)": {"ζ = 0": [-15, 0, 0, 0, 60, 75, 119, 122, 127, 137, 163, 188, 191, 202, 209, 222, 233, 254, 255, 260, 261, 261, 298, 306, 313, 342, 352, 352, 352, 363, 379, 403, 415, 423, 432, 450, 470, 474, 482, 521, 576, 587, 593, 645, 696, 701, 754, 793], "ζ = 1/6*": [-18, 16, 27, 53, 63, 81, 109, 114, 130, 145, 161, 190, 193, 196, 213, 220, 226, 237, 256, 262, 263, 276, 299, 304, 312, 333, 344, 351, 360, 363, 380, 401, 410, 422, 440, 454, 468, 480, 486, 520, 576, 585, 594, 649, 695, 702, 754, 793], "ζ = 1/2*": [35, 43, 67, 78, 81, 115, 119, 127, 128, 133, 157, 177, 178, 183, 206, 212, 224, 242, 247, 255, 264, 280, 301, 305, 308, 325, 335, 352, 355, 365, 375, 402, 414, 417, 440, 453, 484, 492, 523, 524, 570, 577, 599, 666, 690, 704, 754, 792], "ζ = 1": [37, 39, 68, 99, 100, 103, 114, 115, 129, 144, 146, 172, 187, 194, 211, 216, 217, 235, 246, 258, 270, 272, 278, 294, 324, 333, 335, 352, 362, 366, 377, 382, 390, 445, 446, 474, 475, 492, 522, 526, 560, 593, 605, 670, 697, 709, 754, 789]}, "(0, ζ, 0)": {"ζ = 0": [-15, 0, 0, 0, 58, 75, 115, 119, 127, 138, 150, 191, 193, 194, 209, 219, 233, 250, 254, 256, 260, 263, 288, 300, 313, 330, 349, 352, 352, 376, 379, 396, 404, 415, 423, 437, 470, 482, 499, 521, 550, 576, 612, 656, 701, 712, 754, 793], "ζ = 1/3*": [-38, 26, 42, 66, 76, 85, 112, 115, 132, 137, 147, 176, 183, 198, 215, 221, 232, 243, 250, 257, 258, 274, 293, 303, 310, 323, 343, 344, 367, 376, 379, 391, 395, 425, 437, 442, 475, 483, 494, 538, 547, 578, 607, 660, 703, 710, 754, 793], "ζ = 1/2*": [-32, 30, 54, 73, 94, 105, 111, 116, 129, 136, 148, 166, 179, 197, 212, 224, 228, 239, 249, 254, 262, 278, 291, 305, 313, 320, 340, 343, 370, 376, 377, 386, 393, 433, 441, 451, 482, 483, 492, 543, 555, 578, 603, 664, 703, 710, 754, 792], "ζ = 1": [37, 39, 68, 99, 100, 103, 114, 115, 129, 144, 146, 172, 187, 194, 211, 216, 217, 235, 246, 258, 270, 272, 278, 294, 324, 333, 335, 352, 362, 366, 377, 382, 390, 445, 446, 474, 475, 492, 522, 526, 560, 593, 605, 670, 697, 709, 754, 789]}, "(0, 0, ζ)": {"ζ = 0": [-15, 0, 0, 0, 64, 75, 115, 119, 127, 137, 151, 188, 191, 194, 209, 220, 233, 254, 255, 258, 260, 261, 291, 306, 313, 347, 352, 352, 352, 362, 379, 403, 410, 415, 423, 432, 450, 470, 482, 521, 553, 576, 587, 662, 696, 701, 792, 793], "ζ = 1/8*": [-22, 21, 36, 37, 68, 78, 109, 124, 125, 139, 152, 187, 192, 194, 208, 221, 233, 245, 254, 259, 261, 264, 291, 305, 316, 344, 349, 354, 354, 364, 379, 398, 409, 410, 423, 439, 449, 473, 481, 518, 554, 577, 589, 662, 696, 699, 793, 794], "ζ = 1/4*": [6, 39, 58, 59, 83, 85, 101, 117, 133, 141, 156, 184, 193, 194, 205, 225, 232, 234, 250, 254, 267, 269, 291, 303, 325, 339, 345, 354, 355, 369, 377, 389, 405, 408, 424, 438, 459, 477, 481, 513, 558, 577, 600, 660, 695, 696, 795, 796], "ζ = 1/2": [46, 46, 74, 74, 91, 91, 113, 113, 141, 141, 171, 171, 198, 198, 206, 206, 230, 230, 247, 247, 273, 273, 296, 296, 337, 337, 347, 347, 361, 361, 380, 380, 403, 403, 428, 428, 476, 476, 493, 493, 570, 570, 635, 635, 694, 694, 798, 798]}}, "density_of_states": {"bin_width_cm-1": 50, "percent_of_modes": [3, 7, 11, 8, 10, 8, 10, 9, 6, 7, 3, 5, 3, 5, 1, 4, 0], "percent_imaginary": 0.4}, "mean_frequency_cm-1": null, "zero_point_energy_meV_per_atom": null, "vibrational_entropy_J_per_K_mol_atoms": null, "isochoric_heat_capacity_J_per_K_mol_atoms": null}, "structure": {"cell": {"a": 6.879, "b": 9.625, "c": 7.419, "beta": 111.55}, "sites": [["Ba", "4e", 0, 0.3358, 0.25], ["Co", "4e", 0, 0.6866, 0.25], ["Sb", "4a", 0, 0, 0], ["O", "4e", 0, 0.0643, 0.25], ["O", "8f", 0.088, 0.1909, 0.5964], ["O", "8f", 0.1975, 0.4331, 0.9192]], "relaxed_in": "r²SCAN+U (U = 2.3 eV on Co)", "starting_structure": "a calculated one from the Alexandria database"}, "ground_state": {"method": "r²SCAN+U", "program": "our DFT code", "energy_above_hull_meV_per_atom": 75, "magnetic_order": "antiferromagnetic"}, "notes_on_the_results": {"notes": ["There are imaginary modes at 1 of the 6 wavevectors that were calculated. The lowest calculated mode is 15i cm⁻¹ at Γ. It has 48% of its kinetic energy on Ba, 35% on O and 17% on Co. O moves furthest. So the crystal would probably distort at 0 K, unless zero-point motion prevents it. Heat can make such a structure stable, which harmonic phonons can't show. The interpolation between the waves goes down to 41i cm⁻¹, which may be its own error.", "The sums over the modes don't count as values, since they need every mode to be real. With every imaginary mode, which is 0.4% of all, taken as a real one of the same size, the sums over the zone give a mean frequency of 335 cm⁻¹, a zero-point energy of 62.2 meV per atom, and at 298 K an entropy of 21.7 and a heat capacity of 19.6 J/(K·mol of atoms). The lowest gap in the spectrum runs from 712 to 754 cm⁻¹.", "The forces are those of its calculated antiferromagnetic order at 0 K.", "The dispersion's lines are in the reciprocal axes of the conventional cell, and run from Γ up to the wave that doubles the primitive cell. A point with * is interpolated, which is least sure for the lowest branches, and can make a real mode imaginary. At ζ = 0 the longitudinal modes have their shift for that direction. A mode with * that lies below the lowest calculated one may be the interpolation's own error. Here the interpolation may well make the lowest modes too soft."]}, "run_times": {"this_property": ["Our DFT code, r²SCAN+U single point, 122 runs (spin-polarised): from 27 s (32 atoms, 64 k-points) to 2.2 min (64 atoms, 32 k-points) on 16 vCPUs, summing to 2.5 h.", "Our DFT code, PBEsol+U single point, 2 runs (32 atoms, 24 k-points, spin-polarised): 32 to 35 s each on 4 vCPUs (AMD EPYC).", "Our DFT code, PBEsol+U single point (32 atoms, 90 k-points, spin-polarised): 35 s on 16 vCPUs (AMD EPYC).", "Our DFT code, PBEsol+U search for the lowest filling of the orbitals (32 atoms, 8 k-points, spin-polarised, light settings): 97 s on 4 vCPUs (AMD EPYC).", "Our DFT code, PBEsol+U relaxation (32 atoms, 24 k-points, spin-polarised, 5 steps): 17 s on 16 vCPUs (AMD EPYC).", "Our DFT code, PBEsol+U single point with band energies, 2 runs (32 atoms, 90 k-points, spin-polarised): 44 s (bands at 34 k-points) and 60 s (bands at 70 k-points) on 16 vCPUs (AMD EPYC).", "Our DFT code, PBEsol+U DFPT permittivity and Born charges with their ground state (32 atoms, 48 k-points, further k-points of its own for the field's response, spin-polarised): 4.2 min on 16 vCPUs (AMD EPYC).", "phonopy, phonon spectrum and thermal properties from given force constants (16 atoms): 4 s on 4 vCPUs (AMD EPYC).", "phonopy, phonon density of states from given force constants (16 atoms): 2 s on 4 vCPUs (AMD EPYC).", "phonopy, phonon dispersion from given force constants (16 atoms): 1 s on 4 vCPUs (AMD EPYC).", "Together these used 43 vCPU-hours."]}}